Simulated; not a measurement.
{"material": "amorphous Nb₀.₈B₀.₂O₂.₃ on GaN", "family": "amorphous insulators on GaN and silicon carbide", "design": {"channel": "GaN", "host": "Nb", "guest": "B", "share": 0.2, "nitrogen": 0}, "what": "one periodic stack of amorphous Nb₀.₈B₀.₂O₂.₃ and GaN(0001), with two interfaces", "formula": "Ga120Nb27B7H18N120O87", "method": "Quenched from the melt with the learned potential PET-MAD, and partly relaxed in r²SCAN with the channel's inner planes held. The barriers use this stack's line-up, HSE06 edges for the channel, and dielectric-dependent PBE0 edges for the vibrating glass. The channel is two mirrored halves, whose backs are capped with hydrogen and face each other across a gap.", "check_against_measurements": {"summary": "Barriers for holes were compared with 18 photoemission values from three groups, mostly of simple oxides on GaN. A change of insulator within one group's values was 0.63 eV off, against 1.03 eV for predicting no change, but among the metal oxides alone it was hardly better than predicting no change. Barriers for electrons failed the same check (1.6 eV off, no better than no change), and oxynitrides, the interface's own dipole and the other properties are unchecked.", "properties": {"barrier for holes": {"bar": "missed, with an error in a change of 0.63 eV, where 0.5 was allowed and predicting no change gives 1.03", "least_change_taken_as_resolved": "0.65 eV"}}, "failed": {"barrier for electrons": "an error in a change of 1.63 eV, against a bar of 0.50 and 1.60 for predicting no change"}}, "known_limit": "Against 12 measured cases on GaN and SiC, ten of this method's conduction edges were within about 0.8 eV, as often high as low. MgO's was about 3 eV too low, and that of an oxide of Al and Ti 1.5 eV too high. So a change in the barrier for electrons between insulators was no better than predicting none.", "caveats": ["By our own rule, a cell is partly crystallised if its cations' strongest Bragg peak is over half a perfect crystal's. Glassy ones have 0.15 to 0.4 of it, and some lie between.", "The hybrid's gaps of these glasses can miss those of real films by about 2 eV either way. Silica's is 9.9 eV against a measured 8.9 (Afanas'ev and Stesmans, 2000), and MgO's barriers on GaN are 2.3 eV for holes and 0.1 for electrons, against a measured 1.2 and 2.8 (Supardan and colleagues, 2019)."], "quench_ps": 14.1, "partly_crystallised": false, "strongest_bragg_peak_of_the_cations": 0.251, "barriers_ev": {"electrons": 0.233, "holes": 1.74}, "r2scan_gap_at_one_k_point_ev": 2.04, "largest_force_left_ev_angstrom": 0.101, "structure_from_learned_potential": {"lattice_angstrom": [[9.567, 5.524, 0.0], [-9.567, 5.524, 0.0], [0.0, 0.0, 50.263]], "sites_fractional": [["Ga", 0.997, 0.4941, 0.5593], ["Ga", 0.1663, 0.8341, 0.5589], ["Ga", 0.003, 0.0046, 0.5596], ["Ga", 0.1709, 0.3339, 0.5568], ["Ga", 0.329, 0.661, 0.5586], ["Ga", 0.3333, 0.1676, 0.5577], ["Ga", 0.5071, 0.5029, 0.5593], ["Ga", 0.6615, 0.833, 0.5584], ["Ga", 0.4986, 0.0029, 0.5554], ["Ga", 0.6677, 0.3322, 0.5572], ["Ga", 0.8309, 0.6658, 0.5573], ["Ga", 0.8345, 0.1642, 0.5542], ["N", 0.1626, 0.6642, 0.5466], ["N", 0.3291, 0.9999, 0.5445], ["N", 0.167, 0.1673, 0.5439], ["N", 0.3388, 0.5004, 0.5457], ["N", 0.4926, 0.8308, 0.5455], ["N", 0.5018, 0.3336, 0.5458], ["N", 0.6666, 0.6711, 0.5446], ["N", 0.8325, 0.9941, 0.5455], ["N", 0.6665, 0.166, 0.5436], ["N", 0.8355, 0.4993, 0.5453], ["N", 0.0006, 0.8353, 0.5468], ["N", 0.0043, 0.3342, 0.5446], ["Ga", 0.1659, 0.6664, 0.5072], ["Ga", 0.3319, 0.0001, 0.5062], ["Ga", 0.1665, 0.1665, 0.5062], ["Ga", 0.3347, 0.5, 0.5068], ["Ga", 0.4989, 0.8324, 0.5066], ["Ga", 0.5, 0.3336, 0.5069], ["Ga", 0.6663, 0.6672, 0.5065], ["Ga", 0.8336, 0.9979, 0.5066], ["Ga", 0.6663, 0.167, 0.5055], ["Ga", 0.8342, 0.5, 0.5066], ["Ga", 0.0004, 0.8343, 0.5074], ["Ga", 0.0015, 0.3345, 0.5061], ["N", 0.0, 0.5, 0.4938], ["N", 0.1667, 0.8333, 0.4938], ["N", 0.0, 0.0, 0.4938], ["N", 0.1667, 0.3333, 0.4938], ["N", 0.3333, 0.6667, 0.4938], ["N", 0.3333, 0.1667, 0.4938], ["N", 0.5, 0.5, 0.4938], ["N", 0.6667, 0.8333, 0.4938], ["N", 0.5, 0.0, 0.4938], ["N", 0.6667, 0.3333, 0.4938], ["N", 0.8333, 0.6667, 0.4938], ["N", 0.8333, 0.1667, 0.4938], ["Ga", 0.0, 0.5, 0.4549], ["Ga", 0.1667, 0.8333, 0.4549], ["Ga", 0.0, 0.0, 0.4549], ["Ga", 0.1667, 0.3333, 0.4549], ["Ga", 0.3333, 0.6667, 0.4549], ["Ga", 0.3333, 0.1667, 0.4549], ["Ga", 0.5, 0.5, 0.4549], ["Ga", 0.6667, 0.8333, 0.4549], ["Ga", 0.5, 0.0, 0.4549], ["Ga", 0.6667, 0.3333, 0.4549], ["Ga", 0.8333, 0.6667, 0.4549], ["Ga", 0.8333, 0.1667, 0.4549], ["N", 0.1667, 0.6667, 0.4421], ["N", 0.3333, 1.0, 0.4421], ["N", 0.1667, 0.1667, 0.4421], ["N", 0.3333, 0.5, 0.4421], ["N", 0.5, 0.8333, 0.4421], ["N", 0.5, 0.3333, 0.4421], ["N", 0.6667, 0.6667, 0.4421], ["N", 0.8333, 1.0, 0.4421], ["N", 0.6667, 0.1667, 0.4421], ["N", 0.8333, 0.5, 0.4421], ["N", 0.0, 0.8333, 0.4421], ["N", 1.0, 0.3333, 0.4421], ["Ga", 0.1667, 0.6667, 0.4032], ["Ga", 0.3333, 1.0, 0.4032], ["Ga", 0.1667, 0.1667, 0.4032], ["Ga", 0.3333, 0.5, 0.4032], ["Ga", 0.5, 0.8333, 0.4032], ["Ga", 0.5, 0.3333, 0.4032], ["Ga", 0.6667, 0.6667, 0.4032], ["Ga", 0.8333, 1.0, 0.4032], ["Ga", 0.6667, 0.1667, 0.4032], ["Ga", 0.8333, 0.5, 0.4032], ["Ga", 0.0, 0.8333, 0.4032], ["Ga", 1.0, 0.3333, 0.4032], ["N", 0.0, 0.5, 0.3905], ["N", 0.1667, 0.8333, 0.3905], ["N", 0.0, 0.0, 0.3905], ["N", 0.1667, 0.3333, 0.3905], ["N", 0.3333, 0.6667, 0.3905], ["N", 0.3333, 0.1667, 0.3905], ["N", 0.5, 0.5, 0.3905], ["N", 0.6667, 0.8333, 0.3905], ["N", 0.5, 0.0, 0.3905], ["N", 0.6667, 0.3333, 0.3905], ["N", 0.8333, 0.6667, 0.3905], ["N", 0.8333, 0.1667, 0.3905], ["Ga", 0.0, 0.5, 0.3515], ["Ga", 0.1667, 0.8333, 0.3515], ["Ga", 0.0, 0.0, 0.3515], ["Ga", 0.1667, 0.3333, 0.3515], ["Ga", 0.3333, 0.6667, 0.3515], ["Ga", 0.3333, 0.1667, 0.3515], ["Ga", 0.5, 0.5, 0.3515], ["Ga", 0.6667, 0.8333, 0.3515], ["Ga", 0.5, 0.0, 0.3515], ["Ga", 0.6667, 0.3333, 0.3515], ["Ga", 0.8333, 0.6667, 0.3515], ["Ga", 0.8333, 0.1667, 0.3515], ["N", 0.1667, 0.6667, 0.3388], ["N", 0.3333, 1.0, 0.3388], ["N", 0.1667, 0.1667, 0.3388], ["N", 0.3333, 0.5, 0.3388], ["N", 0.5, 0.8333, 0.3388], ["N", 0.5, 0.3333, 0.3388], ["N", 0.6667, 0.6667, 0.3388], ["N", 0.8333, 1.0, 0.3388], ["N", 0.6667, 0.1667, 0.3388], ["N", 0.8333, 0.5, 0.3388], ["N", 0.0, 0.8333, 0.3388], ["N", 1.0, 0.3333, 0.3388], ["H", 0.3333, 1.0, 0.3185], ["H", 0.1667, 0.1667, 0.3185], ["H", 0.3333, 0.5, 0.3185], ["H", 0.5, 0.8333, 0.3185], ["H", 0.6667, 0.6667, 0.3185], ["H", 0.6667, 0.1667, 0.3185], ["H", 0.8333, 0.5, 0.3185], ["H", 0.0, 0.8333, 0.3185], ["H", 1.0, 0.3333, 0.3185], ["Ga", 0.999, 0.5035, 0.9995], ["Ga", 0.1641, 0.8367, 0.0002], ["Ga", 0.996, 0.9993, 0.0], ["Ga", 0.1668, 0.3364, 0.9976], ["Ga", 0.3338, 0.6709, 0.0016], ["Ga", 0.3328, 0.1701, 0.0015], ["Ga", 0.5021, 0.503, 0.0023], ["Ga", 0.6652, 0.8347, 0.0025], ["Ga", 0.4953, 0.0011, 0.9996], ["Ga", 0.6693, 0.3391, 0.9993], ["Ga", 0.8347, 0.6703, 0.9997], ["Ga", 0.8336, 0.1672, 0.9988], ["N", 0.1658, 0.6698, 0.0125], ["N", 0.331, 0.0022, 0.0137], ["N", 0.1638, 0.1697, 0.0118], ["N", 0.3321, 0.5015, 0.0124], ["N", 0.4992, 0.8375, 0.0135], ["N", 0.501, 0.335, 0.0131], ["N", 0.6686, 0.6696, 0.0136], ["N", 0.8321, 0.0028, 0.0137], ["N", 0.6661, 0.1684, 0.0112], ["N", 0.8341, 0.5037, 0.0134], ["N", 0.9989, 0.8356, 0.0135], ["N", 0.0002, 0.3356, 0.0113], ["Ga", 0.1659, 0.6671, 0.0515], ["Ga", 0.333, 0.9998, 0.0519], ["Ga", 0.1658, 0.1671, 0.0511], ["Ga", 0.3324, 0.4995, 0.0515], ["Ga", 0.5, 0.8344, 0.052], ["Ga", 0.5008, 0.3332, 0.0518], ["Ga", 0.668, 0.6672, 0.0521], ["Ga", 0.8338, 0.001, 0.0519], ["Ga", 0.667, 0.167, 0.0507], ["Ga", 0.8336, 0.5007, 0.0516], ["Ga", 0.9998, 0.8335, 0.0517], ["Ga", 0.0002, 0.3335, 0.0507], ["N", 0.0, 0.5, 0.0644], ["N", 0.1667, 0.8333, 0.0644], ["N", 0.0, 0.0, 0.0644], ["N", 0.1667, 0.3333, 0.0644], ["N", 0.3333, 0.6667, 0.0644], ["N", 0.3333, 0.1667, 0.0644], ["N", 0.5, 0.5, 0.0644], ["N", 0.6667, 0.8333, 0.0644], ["N", 0.5, 0.0, 0.0644], ["N", 0.6667, 0.3333, 0.0644], ["N", 0.8333, 0.6667, 0.0644], ["N", 0.8333, 0.1667, 0.0644], ["Ga", 0.0, 0.5, 0.1033], ["Ga", 0.1667, 0.8333, 0.1033], ["Ga", 0.0, 0.0, 0.1033], ["Ga", 0.1667, 0.3333, 0.1033], ["Ga", 0.3333, 0.6667, 0.1033], ["Ga", 0.3333, 0.1667, 0.1033], ["Ga", 0.5, 0.5, 0.1033], ["Ga", 0.6667, 0.8333, 0.1033], ["Ga", 0.5, 0.0, 0.1033], ["Ga", 0.6667, 0.3333, 0.1033], ["Ga", 0.8333, 0.6667, 0.1033], ["Ga", 0.8333, 0.1667, 0.1033], ["N", 0.1667, 0.6667, 0.1161], ["N", 0.3333, 1.0, 0.1161], ["N", 0.1667, 0.1667, 0.1161], ["N", 0.3333, 0.5, 0.1161], ["N", 0.5, 0.8333, 0.1161], ["N", 0.5, 0.3333, 0.1161], ["N", 0.6667, 0.6667, 0.1161], ["N", 0.8333, 1.0, 0.1161], ["N", 0.6667, 0.1667, 0.1161], ["N", 0.8333, 0.5, 0.1161], ["N", 0.0, 0.8333, 0.1161], ["N", 1.0, 0.3333, 0.1161], ["Ga", 0.1667, 0.6667, 0.155], ["Ga", 0.3333, 1.0, 0.155], ["Ga", 0.1667, 0.1667, 0.155], ["Ga", 0.3333, 0.5, 0.155], ["Ga", 0.5, 0.8333, 0.155], ["Ga", 0.5, 0.3333, 0.155], ["Ga", 0.6667, 0.6667, 0.155], ["Ga", 0.8333, 1.0, 0.155], ["Ga", 0.6667, 0.1667, 0.155], ["Ga", 0.8333, 0.5, 0.155], ["Ga", 0.0, 0.8333, 0.155], ["Ga", 1.0, 0.3333, 0.155], ["N", 0.0, 0.5, 0.1677], ["N", 0.1667, 0.8333, 0.1677], ["N", 0.0, 0.0, 0.1677], ["N", 0.1667, 0.3333, 0.1677], ["N", 0.3333, 0.6667, 0.1677], ["N", 0.3333, 0.1667, 0.1677], ["N", 0.5, 0.5, 0.1677], ["N", 0.6667, 0.8333, 0.1677], ["N", 0.5, 0.0, 0.1677], ["N", 0.6667, 0.3333, 0.1677], ["N", 0.8333, 0.6667, 0.1677], ["N", 0.8333, 0.1667, 0.1677], ["Ga", 0.0, 0.5, 0.2067], ["Ga", 0.1667, 0.8333, 0.2067], ["Ga", 0.0, 0.0, 0.2067], ["Ga", 0.1667, 0.3333, 0.2067], ["Ga", 0.3333, 0.6667, 0.2067], ["Ga", 0.3333, 0.1667, 0.2067], ["Ga", 0.5, 0.5, 0.2067], ["Ga", 0.6667, 0.8333, 0.2067], ["Ga", 0.5, 0.0, 0.2067], ["Ga", 0.6667, 0.3333, 0.2067], ["Ga", 0.8333, 0.6667, 0.2067], ["Ga", 0.8333, 0.1667, 0.2067], ["N", 0.1667, 0.6667, 0.2194], ["N", 0.3333, 1.0, 0.2194], ["N", 0.1667, 0.1667, 0.2194], ["N", 0.3333, 0.5, 0.2194], ["N", 0.5, 0.8333, 0.2194], ["N", 0.5, 0.3333, 0.2194], ["N", 0.6667, 0.6667, 0.2194], ["N", 0.8333, 1.0, 0.2194], ["N", 0.6667, 0.1667, 0.2194], ["N", 0.8333, 0.5, 0.2194], ["N", 0.0, 0.8333, 0.2194], ["N", 1.0, 0.3333, 0.2194], ["H", 0.3333, 1.0, 0.2397], ["H", 0.1667, 0.1667, 0.2397], ["H", 0.3333, 0.5, 0.2397], ["H", 0.5, 0.8333, 0.2397], ["H", 0.6667, 0.6667, 0.2397], ["H", 0.6667, 0.1667, 0.2397], ["H", 0.8333, 0.5, 0.2397], ["H", 0.0, 0.8333, 0.2397], ["H", 1.0, 0.3333, 0.2397], ["O", 0.3437, 0.6931, 0.965], ["Nb", 0.5185, 0.5039, 0.9304], ["O", 0.0218, 0.7138, 0.7217], ["O", 0.9478, 0.8803, 0.8657], ["O", 0.6951, 0.677, 0.6289], ["O", 0.1259, 0.1769, 0.6697], ["O", 0.6597, 0.0901, 0.6316], ["O", 0.1588, 0.8673, 0.9639], ["O", 0.6622, 0.4888, 0.9184], ["O", 0.4726, 0.5848, 0.8112], ["O", 0.0716, 0.9753, 0.7142], ["O", 0.3377, 0.1718, 0.9644], ["Nb", 0.7051, 0.4461, 0.7477], ["Nb", 0.8478, 0.5073, 0.942], ["O", 0.1855, 0.9169, 0.8353], ["O", 0.2753, 0.2953, 0.7292], ["O", 0.5223, 0.5154, 0.966], ["O", 0.507, 0.6657, 0.9197], ["B", 0.7917, 0.3418, 0.8901], ["Nb", 0.1517, 0.4716, 0.6175], ["O", 0.7526, 0.1591, 0.7388], ["Nb", 0.1895, 0.1523, 0.703], ["O", 0.7786, 0.7232, 0.7017], ["Nb", 0.2709, 0.0403, 0.8079], ["O", 0.6603, 0.9786, 0.9175], ["O", 0.1942, 0.9955, 0.7725], ["Nb", 0.163, 0.3515, 0.7512], ["Nb", 0.5435, 0.029, 0.8982], ["B", 0.173, 0.569, 0.6616], ["O", 0.9247, 0.9046, 0.6613], ["O", 0.6911, 0.3223, 0.5935], ["O", 0.801, 0.6469, 0.7522], ["Nb", 0.9011, 0.8027, 0.73], ["O", 0.6287, 0.4566, 0.8185], ["O", 0.991, 0.2712, 0.6331], ["O", 0.6536, 0.3968, 0.7138], ["O", 0.8194, 0.4228, 0.8678], ["O", 0.99, 0.5172, 0.9631], ["O", 0.6476, 0.2287, 0.8345], ["Nb", 0.7552, 0.7479, 0.6633], ["O", 0.8641, 0.8904, 0.9198], ["O", 0.1936, 0.8479, 0.5958], ["O", 0.855, 0.6773, 0.9631], ["O", 0.5554, 0.2357, 0.6672], ["B", 0.4162, 0.1439, 0.6676], ["O", 0.6062, 0.6698, 0.8642], ["O", 0.3021, 0.1769, 0.594], ["O", 0.8078, 0.6505, 0.5927], ["O", 0.9525, 0.9184, 0.7628], ["O", 0.9572, 0.9689, 0.9643], ["Nb", 0.6226, 0.7301, 0.8322], ["B", 0.0587, 0.9675, 0.7793], ["O", 0.8392, 0.1371, 0.9624], ["Nb", 0.7941, 0.2684, 0.6131], ["O", 0.3565, 0.2328, 0.8135], ["O", 0.9862, 0.4411, 0.5961], ["Nb", 0.5717, 0.0437, 0.827], ["Nb", 0.4592, 0.421, 0.7979], ["O", 0.8302, 0.1066, 0.6788], ["O", 0.1608, 0.6023, 0.6874], ["O", 0.8257, 0.1591, 0.5899], ["O", 0.6584, 0.8355, 0.9655], ["Nb", 0.9463, 0.1068, 0.6513], ["O", 0.3479, 0.0574, 0.6468], ["Nb", 0.8401, 0.0952, 0.7172], ["O", 0.4544, 0.1136, 0.9147], ["Nb", 0.3493, 0.952, 0.6166], ["O", 0.0525, 0.065, 0.5946], ["Nb", 0.7826, 0.4417, 0.8317], ["B", 0.2312, 0.3969, 0.9373], ["O", 0.0555, 0.9951, 0.8063], ["Nb", 0.6195, 0.903, 0.6279], ["Nb", 0.7862, 0.971, 0.9439], ["O", 0.7969, 0.7822, 0.8174], ["O", 0.7167, 0.1062, 0.7968], ["O", 0.3265, 0.3669, 0.9243], ["O", 0.8182, 0.3706, 0.6461], ["O", 0.1632, 0.5095, 0.7384], ["O", 0.1632, 0.9764, 0.9211], ["O", 0.2794, 0.3853, 0.7801], ["O", 0.8699, 0.3956, 0.8047], ["O", 0.9588, 0.6824, 0.9197], ["O", 0.4804, 0.039, 0.5908], ["Nb", 0.8088, 0.2583, 0.7757], ["O", 0.4507, 0.991, 0.9639], ["O", 0.5416, 0.4476, 0.7655], ["Nb", 0.3253, 0.0281, 0.9447], ["O", 0.7982, 0.9232, 0.7267], ["O", 0.8228, 0.9851, 0.6266], ["O", 0.5529, 0.5317, 0.5943], ["O", 0.6994, 0.2011, 0.8883], ["O", 0.8552, 0.396, 0.9135], ["O", 0.6999, 0.3767, 0.9637], ["O", 0.0321, 0.2084, 0.7207], ["Nb", 0.0365, 0.5555, 0.7176], ["O", 0.894, 0.4239, 0.6966], ["O", 0.4898, 0.9844, 0.8622], ["O", 0.1882, 0.3167, 0.5948], ["O", 0.1769, 0.3495, 0.9611], ["O", 0.2118, 0.4989, 0.9234], ["O", 0.6142, 0.8959, 0.8304], ["O", 0.3668, 0.8396, 0.9121], ["O", 0.3422, 0.1408, 0.6899], ["O", 0.7396, 0.5542, 0.666], ["O", 0.4144, 0.8395, 0.6305], ["B", 0.1808, 0.1823, 0.596], ["O", 0.626, 0.8152, 0.6616], ["Nb", 0.9921, 0.845, 0.9365], ["Nb", 0.3538, 0.6858, 0.9295], ["Nb", 0.9726, 0.8311, 0.8352], ["O", 0.2386, 0.4962, 0.6529], ["O", 0.6514, 0.2849, 0.7692], ["O", 0.11, 0.5933, 0.6402], ["O", 0.8893, 0.4563, 0.7479], ["B", 0.6835, 0.6149, 0.6043], ["O", 0.9912, 0.2701, 0.7695], ["Nb", 0.7314, 0.395, 0.6754], ["O", 0.2765, 0.5983, 0.5938], ["O", 0.6127, 0.8379, 0.5939], ["O", 0.9181, 0.6354, 0.8332], ["O", 0.4206, 0.0017, 0.8042]]}, "structure_after_r2scan": {"lattice_angstrom": [[9.567, 5.524, 0.0], [-9.567, 5.524, 0.0], [0.0, 0.0, 50.263]], "sites_fractional": [["Ga", 0.998, 0.4932, 0.5597], ["Ga", 0.1672, 0.8332, 0.559], ["Ga", 0.0028, 0.0032, 0.5598], ["Ga", 0.1713, 0.3329, 0.5566], ["Ga", 0.3294, 0.66, 0.5585], ["Ga", 0.3338, 0.1666, 0.5575], ["Ga", 0.507, 0.5019, 0.5592], ["Ga", 0.6613, 0.832, 0.5588], ["Ga", 0.4988, 0.002, 0.5553], ["Ga", 0.6683, 0.3311, 0.5577], ["Ga", 0.8307, 0.6654, 0.5578], ["Ga", 0.8349, 0.1637, 0.5546], ["N", 0.1629, 0.6631, 0.5467], ["N", 0.3297, 0.9991, 0.5445], ["N", 0.167, 0.166, 0.544], ["N", 0.3389, 0.4994, 0.5455], ["N", 0.4934, 0.8301, 0.5457], ["N", 0.5027, 0.3326, 0.5459], ["N", 0.6667, 0.6706, 0.5447], ["N", 0.8326, 0.9935, 0.5457], ["N", 0.6675, 0.1658, 0.5438], ["N", 0.8358, 0.4987, 0.5459], ["N", 0.001, 0.8345, 0.547], ["N", 0.0045, 0.3334, 0.5448], ["Ga", 0.1658, 0.6661, 0.5072], ["Ga", 0.332, 0.9999, 0.5062], ["Ga", 0.1664, 0.1663, 0.5061], ["Ga", 0.3348, 0.5001, 0.5067], ["Ga", 0.4991, 0.8323, 0.5066], ["Ga", 0.5003, 0.3335, 0.5069], ["Ga", 0.6664, 0.6673, 0.5065], ["Ga", 0.8335, 0.9978, 0.5067], ["Ga", 0.6666, 0.1671, 0.5056], ["Ga", 0.8342, 0.5, 0.5069], ["Ga", 0.0004, 0.8341, 0.5074], ["Ga", 0.0014, 0.3344, 0.5062], ["N", 0.0, 0.5, 0.4938], ["N", 0.1667, 0.8333, 0.4938], ["N", 0.0, 0.0, 0.4938], ["N", 0.1667, 0.3333, 0.4938], ["N", 0.3333, 0.6667, 0.4938], ["N", 0.3333, 0.1667, 0.4938], ["N", 0.5, 0.5, 0.4938], ["N", 0.6667, 0.8333, 0.4938], ["N", 0.5, 0.0, 0.4938], ["N", 0.6667, 0.3333, 0.4938], ["N", 0.8333, 0.6667, 0.4938], ["N", 0.8333, 0.1667, 0.4938], ["Ga", 0.0, 0.5, 0.4549], ["Ga", 0.1667, 0.8333, 0.4549], ["Ga", 0.0, 0.0, 0.4549], ["Ga", 0.1667, 0.3333, 0.4549], ["Ga", 0.3333, 0.6667, 0.4549], ["Ga", 0.3333, 0.1667, 0.4549], ["Ga", 0.5, 0.5, 0.4549], ["Ga", 0.6667, 0.8333, 0.4549], ["Ga", 0.5, 0.0, 0.4549], ["Ga", 0.6667, 0.3333, 0.4549], ["Ga", 0.8333, 0.6667, 0.4549], ["Ga", 0.8333, 0.1667, 0.4549], ["N", 0.1667, 0.6667, 0.4421], ["N", 0.3333, 1.0, 0.4421], ["N", 0.1667, 0.1667, 0.4421], ["N", 0.3333, 0.5, 0.4421], ["N", 0.5, 0.8333, 0.4421], ["N", 0.5, 0.3333, 0.4421], ["N", 0.6667, 0.6667, 0.4421], ["N", 0.8333, 1.0, 0.4421], ["N", 0.6667, 0.1667, 0.4421], ["N", 0.8333, 0.5, 0.4421], ["N", 0.0, 0.8333, 0.4421], ["N", 1.0, 0.3333, 0.4421], ["Ga", 0.1667, 0.6667, 0.4032], ["Ga", 0.3333, 1.0, 0.4032], ["Ga", 0.1667, 0.1667, 0.4032], ["Ga", 0.3333, 0.5, 0.4032], ["Ga", 0.5, 0.8333, 0.4032], ["Ga", 0.5, 0.3333, 0.4032], ["Ga", 0.6667, 0.6667, 0.4032], ["Ga", 0.8333, 1.0, 0.4032], ["Ga", 0.6667, 0.1667, 0.4032], ["Ga", 0.8333, 0.5, 0.4032], ["Ga", 0.0, 0.8333, 0.4032], ["Ga", 1.0, 0.3333, 0.4032], ["N", 0.0, 0.5, 0.3905], ["N", 0.1667, 0.8333, 0.3905], ["N", 0.0, 0.0, 0.3905], ["N", 0.1667, 0.3333, 0.3905], ["N", 0.3333, 0.6667, 0.3905], ["N", 0.3333, 0.1667, 0.3905], ["N", 0.5, 0.5, 0.3905], ["N", 0.6667, 0.8333, 0.3905], ["N", 0.5, 0.0, 0.3905], ["N", 0.6667, 0.3333, 0.3905], ["N", 0.8333, 0.6667, 0.3905], ["N", 0.8333, 0.1667, 0.3905], ["Ga", 0.0, 0.5, 0.3515], ["Ga", 0.1667, 0.8333, 0.3515], ["Ga", 0.0, 0.0, 0.3515], ["Ga", 0.1667, 0.3333, 0.3515], ["Ga", 0.3333, 0.6667, 0.3515], ["Ga", 0.3333, 0.1667, 0.3515], ["Ga", 0.5, 0.5, 0.3515], ["Ga", 0.6667, 0.8333, 0.3515], ["Ga", 0.5, 0.0, 0.3515], ["Ga", 0.6667, 0.3333, 0.3515], ["Ga", 0.8333, 0.6667, 0.3515], ["Ga", 0.8333, 0.1667, 0.3515], ["N", 0.1667, 0.6667, 0.3388], ["N", 0.3333, 1.0, 0.3388], ["N", 0.1667, 0.1667, 0.3388], ["N", 0.3333, 0.5, 0.3388], ["N", 0.5, 0.8333, 0.3388], ["N", 0.5, 0.3333, 0.3388], ["N", 0.6667, 0.6667, 0.3388], ["N", 0.8333, 1.0, 0.3388], ["N", 0.6667, 0.1667, 0.3388], ["N", 0.8333, 0.5, 0.3388], ["N", 0.0, 0.8333, 0.3388], ["N", 1.0, 0.3333, 0.3388], ["H", 0.3333, 1.0, 0.3185], ["H", 0.1667, 0.1667, 0.3185], ["H", 0.3333, 0.5, 0.3185], ["H", 0.5, 0.8333, 0.3185], ["H", 0.6667, 0.6667, 0.3185], ["H", 0.6667, 0.1667, 0.3185], ["H", 0.8333, 0.5, 0.3185], ["H", 0.0, 0.8333, 0.3185], ["H", 1.0, 0.3333, 0.3185], ["Ga", 0.9997, 0.5021, 0.0001], ["Ga", 0.165, 0.836, 0.0004], ["Ga", 0.9965, 0.998, 0.0001], ["Ga", 0.1672, 0.335, 0.9978], ["Ga", 0.3346, 0.6696, 0.0014], ["Ga", 0.3335, 0.1691, 0.0016], ["Ga", 0.5024, 0.5019, 0.0021], ["Ga", 0.6658, 0.8335, 0.0025], ["Ga", 0.4958, 0.9998, 0.9997], ["Ga", 0.6699, 0.3378, 0.9998], ["Ga", 0.8354, 0.669, 0.9999], ["Ga", 0.8338, 0.1654, 0.999], ["N", 0.1673, 0.6693, 0.0125], ["N", 0.3317, 0.0015, 0.0137], ["N", 0.1643, 0.1683, 0.0119], ["N", 0.3326, 0.5003, 0.0124], ["N", 0.4998, 0.8362, 0.0134], ["N", 0.5017, 0.3344, 0.0132], ["N", 0.6691, 0.6682, 0.0135], ["N", 0.8327, 0.0011, 0.0138], ["N", 0.6666, 0.167, 0.0114], ["N", 0.8351, 0.503, 0.0136], ["N", 0.9996, 0.8345, 0.0135], ["N", 0.0007, 0.334, 0.0115], ["Ga", 0.1662, 0.6672, 0.0515], ["Ga", 0.333, 0.9998, 0.0519], ["Ga", 0.1658, 0.1669, 0.0511], ["Ga", 0.3324, 0.4994, 0.0515], ["Ga", 0.5, 0.8343, 0.052], ["Ga", 0.5008, 0.3332, 0.0519], ["Ga", 0.668, 0.6671, 0.0521], ["Ga", 0.8338, 0.0007, 0.0519], ["Ga", 0.6668, 0.1667, 0.0508], ["Ga", 0.8336, 0.5007, 0.0517], ["Ga", 0.9998, 0.8334, 0.0517], ["Ga", 0.0001, 0.3332, 0.0508], ["N", 0.0, 0.5, 0.0644], ["N", 0.1667, 0.8333, 0.0644], ["N", 0.0, 0.0, 0.0644], ["N", 0.1667, 0.3333, 0.0644], ["N", 0.3333, 0.6667, 0.0644], ["N", 0.3333, 0.1667, 0.0644], ["N", 0.5, 0.5, 0.0644], ["N", 0.6667, 0.8333, 0.0644], ["N", 0.5, 0.0, 0.0644], ["N", 0.6667, 0.3333, 0.0644], ["N", 0.8333, 0.6667, 0.0644], ["N", 0.8333, 0.1667, 0.0644], ["Ga", 0.0, 0.5, 0.1033], ["Ga", 0.1667, 0.8333, 0.1033], ["Ga", 0.0, 0.0, 0.1033], ["Ga", 0.1667, 0.3333, 0.1033], ["Ga", 0.3333, 0.6667, 0.1033], ["Ga", 0.3333, 0.1667, 0.1033], ["Ga", 0.5, 0.5, 0.1033], ["Ga", 0.6667, 0.8333, 0.1033], ["Ga", 0.5, 0.0, 0.1033], ["Ga", 0.6667, 0.3333, 0.1033], ["Ga", 0.8333, 0.6667, 0.1033], ["Ga", 0.8333, 0.1667, 0.1033], ["N", 0.1667, 0.6667, 0.1161], ["N", 0.3333, 1.0, 0.1161], ["N", 0.1667, 0.1667, 0.1161], ["N", 0.3333, 0.5, 0.1161], ["N", 0.5, 0.8333, 0.1161], ["N", 0.5, 0.3333, 0.1161], ["N", 0.6667, 0.6667, 0.1161], ["N", 0.8333, 1.0, 0.1161], ["N", 0.6667, 0.1667, 0.1161], ["N", 0.8333, 0.5, 0.1161], ["N", 0.0, 0.8333, 0.1161], ["N", 1.0, 0.3333, 0.1161], ["Ga", 0.1667, 0.6667, 0.155], ["Ga", 0.3333, 1.0, 0.155], ["Ga", 0.1667, 0.1667, 0.155], ["Ga", 0.3333, 0.5, 0.155], ["Ga", 0.5, 0.8333, 0.155], ["Ga", 0.5, 0.3333, 0.155], ["Ga", 0.6667, 0.6667, 0.155], ["Ga", 0.8333, 1.0, 0.155], ["Ga", 0.6667, 0.1667, 0.155], ["Ga", 0.8333, 0.5, 0.155], ["Ga", 0.0, 0.8333, 0.155], ["Ga", 1.0, 0.3333, 0.155], ["N", 0.0, 0.5, 0.1677], ["N", 0.1667, 0.8333, 0.1677], ["N", 0.0, 0.0, 0.1677], ["N", 0.1667, 0.3333, 0.1677], ["N", 0.3333, 0.6667, 0.1677], ["N", 0.3333, 0.1667, 0.1677], ["N", 0.5, 0.5, 0.1677], ["N", 0.6667, 0.8333, 0.1677], ["N", 0.5, 0.0, 0.1677], ["N", 0.6667, 0.3333, 0.1677], ["N", 0.8333, 0.6667, 0.1677], ["N", 0.8333, 0.1667, 0.1677], ["Ga", 0.0, 0.5, 0.2067], ["Ga", 0.1667, 0.8333, 0.2067], ["Ga", 0.0, 0.0, 0.2067], ["Ga", 0.1667, 0.3333, 0.2067], ["Ga", 0.3333, 0.6667, 0.2067], ["Ga", 0.3333, 0.1667, 0.2067], ["Ga", 0.5, 0.5, 0.2067], ["Ga", 0.6667, 0.8333, 0.2067], ["Ga", 0.5, 0.0, 0.2067], ["Ga", 0.6667, 0.3333, 0.2067], ["Ga", 0.8333, 0.6667, 0.2067], ["Ga", 0.8333, 0.1667, 0.2067], ["N", 0.1667, 0.6667, 0.2194], ["N", 0.3333, 1.0, 0.2194], ["N", 0.1667, 0.1667, 0.2194], ["N", 0.3333, 0.5, 0.2194], ["N", 0.5, 0.8333, 0.2194], ["N", 0.5, 0.3333, 0.2194], ["N", 0.6667, 0.6667, 0.2194], ["N", 0.8333, 1.0, 0.2194], ["N", 0.6667, 0.1667, 0.2194], ["N", 0.8333, 0.5, 0.2194], ["N", 0.0, 0.8333, 0.2194], ["N", 1.0, 0.3333, 0.2194], ["H", 0.3333, 1.0, 0.2397], ["H", 0.1667, 0.1667, 0.2397], ["H", 0.3333, 0.5, 0.2397], ["H", 0.5, 0.8333, 0.2397], ["H", 0.6667, 0.6667, 0.2397], ["H", 0.6667, 0.1667, 0.2397], ["H", 0.8333, 0.5, 0.2397], ["H", 0.0, 0.8333, 0.2397], ["H", 1.0, 0.3333, 0.2397], ["O", 0.3493, 0.6871, 0.9648], ["Nb", 0.5191, 0.4973, 0.9303], ["O", 0.0294, 0.6985, 0.7213], ["O", 0.9786, 0.8522, 0.8686], ["O", 0.6862, 0.6585, 0.6305], ["O", 0.1345, 0.1677, 0.6703], ["O", 0.6605, 0.0887, 0.6323], ["O", 0.16, 0.8637, 0.964], ["O", 0.6653, 0.4838, 0.9194], ["O", 0.5062, 0.5821, 0.8114], ["O", 0.079, 0.9632, 0.7132], ["O", 0.3401, 0.1692, 0.9646], ["Nb", 0.7215, 0.427, 0.7479], ["Nb", 0.8498, 0.5044, 0.9429], ["O", 0.2231, 0.9166, 0.8389], ["O", 0.2883, 0.2806, 0.7302], ["O", 0.5214, 0.5123, 0.9658], ["O", 0.5064, 0.6586, 0.9194], ["B", 0.786, 0.3394, 0.8919], ["Nb", 0.1565, 0.4678, 0.6171], ["O", 0.7728, 0.1525, 0.7392], ["Nb", 0.1989, 0.1406, 0.703], ["O", 0.7867, 0.7277, 0.7016], ["Nb", 0.3053, 0.0355, 0.8106], ["O", 0.6606, 0.9724, 0.918], ["O", 0.2398, 0.9952, 0.7741], ["Nb", 0.1803, 0.3416, 0.7516], ["Nb", 0.5451, 0.0223, 0.8991], ["B", 0.186, 0.5641, 0.6614], ["O", 0.9309, 0.8962, 0.6593], ["O", 0.6926, 0.3206, 0.5942], ["O", 0.8035, 0.6278, 0.7509], ["Nb", 0.9109, 0.789, 0.7305], ["O", 0.6546, 0.4483, 0.8192], ["O", 0.9999, 0.2665, 0.6337], ["O", 0.6666, 0.3719, 0.714], ["O", 0.8013, 0.423, 0.8704], ["O", 0.992, 0.5143, 0.9637], ["O", 0.6947, 0.2172, 0.8368], ["Nb", 0.7608, 0.7439, 0.6634], ["O", 0.8648, 0.8843, 0.9199], ["O", 0.1956, 0.846, 0.5959], ["O", 0.8556, 0.6742, 0.9634], ["O", 0.5592, 0.2512, 0.6646], ["B", 0.4228, 0.1497, 0.6662], ["O", 0.6325, 0.652, 0.8652], ["O", 0.301, 0.1714, 0.5937], ["O", 0.8053, 0.6554, 0.5932], ["O", 0.9942, 0.8897, 0.7636], ["O", 0.9596, 0.9664, 0.9644], ["Nb", 0.6571, 0.7202, 0.8337], ["B", 0.0999, 0.9497, 0.7802], ["O", 0.8368, 0.1307, 0.9629], ["Nb", 0.7944, 0.2644, 0.6136], ["O", 0.3832, 0.2284, 0.8158], ["O", 0.9892, 0.4402, 0.5965], ["Nb", 0.6057, 0.032, 0.8287], ["Nb", 0.4738, 0.4113, 0.7981], ["O", 0.8455, 0.0937, 0.6801], ["O", 0.1807, 0.598, 0.6875], ["O", 0.8296, 0.1579, 0.5904], ["O", 0.6618, 0.8305, 0.9656], ["Nb", 0.9564, 0.1013, 0.6509], ["O", 0.3513, 0.0652, 0.6455], ["Nb", 0.855, 0.0815, 0.7186], ["O", 0.4523, 0.106, 0.9147], ["Nb", 0.3513, 0.9522, 0.6165], ["O", 0.0519, 0.0644, 0.595], ["Nb", 0.8006, 0.4317, 0.833], ["B", 0.2312, 0.3903, 0.9376], ["O", 0.0897, 0.9717, 0.8073], ["Nb", 0.62, 0.8996, 0.6286], ["Nb", 0.7896, 0.9667, 0.9443], ["O", 0.8333, 0.7704, 0.8204], ["O", 0.7435, 0.0929, 0.7971], ["O", 0.3266, 0.3605, 0.9247], ["O", 0.8306, 0.3631, 0.6471], ["O", 0.1763, 0.4959, 0.7383], ["O", 0.1648, 0.9736, 0.9213], ["O", 0.2998, 0.3787, 0.781], ["O", 0.8918, 0.3827, 0.8054], ["O", 0.963, 0.6784, 0.9203], ["O", 0.4838, 0.0352, 0.591], ["Nb", 0.8317, 0.2503, 0.7773], ["O", 0.4506, 0.9865, 0.9641], ["O", 0.5576, 0.4288, 0.7665], ["Nb", 0.3259, 0.0249, 0.945], ["O", 0.822, 0.9176, 0.7328], ["O", 0.8221, 0.9819, 0.6272], ["O", 0.5492, 0.526, 0.5944], ["O", 0.6977, 0.1986, 0.8901], ["O", 0.8584, 0.3929, 0.9145], ["O", 0.7013, 0.3729, 0.9643], ["O", 0.0472, 0.1991, 0.7215], ["Nb", 0.0521, 0.5452, 0.7169], ["O", 0.9085, 0.4162, 0.6966], ["O", 0.5084, 0.9753, 0.8625], ["O", 0.1912, 0.3152, 0.5946], ["O", 0.1749, 0.3406, 0.9613], ["O", 0.2119, 0.492, 0.9237], ["O", 0.6529, 0.8896, 0.8339], ["O", 0.3685, 0.8344, 0.912], ["O", 0.3542, 0.1335, 0.6899], ["O", 0.7637, 0.5572, 0.6675], ["O", 0.4159, 0.8421, 0.6317], ["B", 0.1816, 0.1799, 0.5958], ["O", 0.6322, 0.8142, 0.662], ["Nb", 0.994, 0.841, 0.9365], ["Nb", 0.3539, 0.6791, 0.9291], ["Nb", 0.0091, 0.8119, 0.8377], ["O", 0.2538, 0.4962, 0.6515], ["O", 0.67, 0.272, 0.7709], ["O", 0.1127, 0.5828, 0.6413], ["O", 0.9057, 0.4461, 0.7485], ["B", 0.6786, 0.6088, 0.6049], ["O", 0.0117, 0.2568, 0.7702], ["Nb", 0.7411, 0.3913, 0.6756], ["O", 0.2794, 0.5987, 0.5938], ["O", 0.6141, 0.8347, 0.5946], ["O", 0.9564, 0.6184, 0.8339], ["O", 0.4527, 0.9944, 0.8067]]}, "definitions": "The barrier for holes is the channel's valence edge less the insulator's, and that for electrons is the insulator's conduction edge less the channel's. By our own rule, the glass's valence edge passes over one filled level for every 20 anions, which in oxides usually puts it 0.2 to 0.7 eV under the highest, and with nitrogen can put it further. Its conduction edge passes over up to as many empty levels that are spread over fewer than ten atoms.", "run_times": ["r²SCAN and HSE06 on the channel's crystal (4 atoms): 11 s on 16 vCPUs (Intel Xeon).", "melt, quench and vibrations of the glass with PET-MAD, 6 runs (99 atoms): 1,701 to 2,218 s each on 4 vCPUs (AMD EPYC).", "r²SCAN relaxation of the glass in the DFT code, 6 runs (99 atoms): 185 to 452 s each on 16 vCPUs (AMD EPYC, Intel Xeon).", "levels of the glass in the DFT code, once with HSE06 and twice with dielectric-dependent PBE0, 6 runs (99 atoms): 389 to 555 s each on 16 vCPUs (Intel Xeon).", "melt and quench of the insulator on the channel with PET-MAD, 10 runs (289 atoms): 1,001 to 1,635 s each on 16 vCPUs (AMD EPYC, Intel Xeon).", "r²SCAN relaxation of the stack in the DFT code, 10 runs (379 atoms): 459 to 835 s each on 16 vCPUs (AMD EPYC, Intel Xeon)."]}